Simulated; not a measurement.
{"subject": "A step of wet etching: the Si–N bond of Si(OSiH₃)₃–NHSiH₃, attacked in water by HF with H₃PO₄, with 3 further water molecules", "context": "The cluster is a free molecule that stands for one site of silicon oxynitride, with no lattice to hold it. The etchant is met in hot phosphoric acid with a fluoride. Clusters and etchants are crossed systematically, so this needn't be a workable etch, and one step's rate isn't a film's etch rate.", "cluster_smiles": "[SiH3]O[Si:1](O[SiH3])(O[SiH3])[NH:2][SiH3]", "etchant_smiles": "[FH:3].OP(O)(O)=O", "numbered_atoms": "1 is the centre, 2 leaves it, and 3 or an atom like it attacks. Protons on N, O, S and halogens are free to move, so the names are of the starting forms.", "total_charge": 0, "method": {"search": "A learned potential (OrbMol-v2), with a correction for the solvent that we fitted to DFT, searched at random for the complexes, intermediates and saddles, with protons passing directly or by way of the other molecules. It kept only paths on which the named etchant breaks the named bond, though a water may bind the centre too, and which leave the cluster's other bonds whole. So an attack by another of the molecules, on another bond or on a capping group may be faster. Most of that search ran on a quicker network that we taught to copy the potential, which then refined the lowest. All structures are closed shells, so no path by way of radicals, or of the solid's own electrons and holes, was searched.", "structures_and_vibrations": "B3LYP-D4 in PySCF, in a C-PCM continuum of water with SMD's radii (but at least 2 Å for metals), then converged the lowest candidates, followed each saddle downhill to both its ends by relaxations in short steps, and gave the vibrations, by differences of its forces. Its basis is def2-SVP on H to F, and def2-TZVP on heavier atoms without the main groups' f functions, with diffuse functions on N, chalcogens and halogens. Every structure, vibration and energy here is from DFT or beyond. ", "energies": "Final energies are single points by PySCF, in the def2-TZVPD basis with density fitting, in SMD's continuum of water at 25 °C, with SMD18's radii for Br and I and at least 2 Å for each metal. Elements past Kr have def2's scalar-relativistic core potentials, and there is no other relativity, no spin–orbit coupling and no counterpoise correction. The second continuum is C-PCM, with 1.2 times the van der Waals radii (1.32 Å for H, and at least 2.4 Å for metals) and no surface tensions. The values in a vacuum are on the same structures. There most ions with two or more negative charges don't bind their last electrons, which only the basis holds in. CCSD(T) is a composite estimate of its basis limit in a vacuum, with ωB97M-V's solvation energy added: Hartree–Fock in quadruple zeta, MP2's correlation extrapolated from triple and quadruple zeta (both by PySCF), and Psi4's DLPNO-CCSD(T) less its local MP2 in triple zeta, with its normal cut-offs, but for a tight one on pairs and looser ones on triples. The bases are jun-cc-pV(n+d)Z for H, B to F and Al to Cl, cc-pwCVnZ for the d block, and aug-cc-pwCVnZ less its highest diffuse shell for the heavier p block, with core potentials from Cu on. The d block's outer cores and the heavier p block's d shells are correlated, and other cores are frozen. On 14 small reactions of ours, the local approximation was 0.014 eV (0.6% of their mean size) from canonical CCSD(T) on average, and at most 0.04 eV (3%), and bound every complex a little too weakly.", "charges_and_bond_orders": "Charges, Wiberg's bond orders (both in intrinsic atomic orbitals) and frontier levels are ωB97M-V's in SMD. Atoms are numbered by their lines in that point's own structure, and angles are in degrees.", "free_energies": "A free energy adds to each method's energy the zero-point and thermal terms of a rigid rotor and harmonic oscillator, with Grimme's free-rotor entropy for soft modes, at 1 mol/L. Each state is the lowest arrangement that was found for it, with no symmetry number or entropy of conformers, so values are for one bond. Changes of conformer and of hydrogen bonds, the moves of protons away from an intermediate's centre or within the reactants' and products' complexes, and a metal's uptake of water are all taken to be fast.", "barriers_and_rates": "The barrier is the largest rise in free energy along the path, from the separate reactants, their complex, or any intermediate that is reached before that rise's top. B3LYP-D4, with estimated thermal terms, judges which minima off the path are so reached. But where such a minimum seemed deep enough to raise the barrier, and its way in lay within about 30 kJ/mol of that top, ωB97M-V at 25 °C settles it for all methods. Every method's barrier is along the path that is lowest by ωB97M-V, which needn't be its own lowest. Rates are Eyring's, with no tunnelling or recrossing. The continuum is that of pure water at 25 °C at every temperature, which is a rough stand-in for a hot or concentrated bath, and its own entropy is counted in the energy. Bringing molecules together costs a gas's entropy here, so a barrier from the separate reactants probably grows too fast with temperature, by roughly 15 kJ/mol in 100 K, and these rates give no reliable activation energy."}, "known_errors": "These calculations missed their check against measurements, in every method. On 31 measured rates of molecules in water, ωB97M-V's barriers are 13 kJ/mol (17%) off on average, which is over a hundredfold in rate. It orders 49 of 53 clearly different pairs of molecules' rates rightly, but its differences are about as far off as the measured ones are large. Against 19 etch rates of Si, Ge and their compounds, each taken as one site's barrier, it's 27 kJ/mol (30%) off, and orders only 16 of 21 clear pairs rightly, so it doesn't predict selectivities. Its 22 activation energies are 30 kJ/mol (51%) too low on average. No molecule tested an oxidation, fluoride's attack on Si, or any bond of Si or Ge but Si–O, and nothing tested HfO₂, ZrO₂, a low-k film or any III–V compound but AlN. For Si–N bonds, ωB97M-V's barriers are 38 kJ/mol (40%) too low on average against six etch rates of silicon nitride, and they wrongly make it faster than silica in dilute HF. In our own tests, three new searches in place of the one, with an earlier and less thorough way of following them up, moved 102 barriers by 4 kJ/mol (6%) on average, 13 of them by over 10, and by at most 26. Converging and vibrating the structures again in a triple-zeta basis on every atom moved 21 smaller cases' barriers by 1.2 kJ/mol (1.4%) on average, and by at most 4. The forces leave out the grid's response. Adding it, on a finer grid, moved 34 structures' free energies by 0.3 kJ/mol on average (0.4% of a typical barrier), and by at most 3.", "separate_reactants": {"about": "The zero of every level is the cluster alone at 1 mol/L, and the etchant together with its waters at 1 mol/L, each in the continuum. That leaves out the coming together of HF and H₃PO₄ from a dilute bath, whose free energy is +3 kJ/mol by ωB97M-V at 1 mol/L, from three waters round each.", "cluster": {"centre": "Si3", "centre's_charge": 1.9, "centre's_neighbours": [{"atoms": "Si3–N2", "group": "NH(Si), which leaves", "length_ang": 1.697, "bond_order": 0.79, "charge": -1.2, "hydrogen_bonds_accepted": 0}, {"atoms": "Si3–O4", "group": "O(Si)", "length_ang": 1.627, "bond_order": 0.72, "charge": -1.01, "hydrogen_bonds_accepted": 0, "angle_from_the_leaving_atom": 106}, {"atoms": "Si3–O6", "group": "O(Si)", "length_ang": 1.635, "bond_order": 0.71, "charge": -1.01, "hydrogen_bonds_accepted": 0, "angle_from_the_leaving_atom": 114}, {"atoms": "Si3–O8", "group": "O(Si)", "length_ang": 1.626, "bond_order": 0.73, "charge": -1.01, "hydrogen_bonds_accepted": 0, "angle_from_the_leaving_atom": 112}], "highest_filled_eV": -9.997, "lowest_empty_eV": 0.778}, "etchant_with_its_waters": {"molecules": "H₃PO₄ + HF + 3 H₂O", "highest_filled_eV": -11.449}}, "mechanism": "associative: the centre takes a new group, and the bond breaks afterwards", "lowest_path_found": [{"point": "the reactants' complex", "molecules": "Si₅H₁₄NO₃⁺ + H₂PO₄⁻ + HF + 3 H₂O", "free_energy_at_25_C_kJ_per_mol": {"ωB97M-V": 30.5, "PBE0-D3(BJ)": 23.0, "r²SCAN-D4": 22.7, "LC-ωPBE-D3(BJ)": 22.2, "ωB97M-V in C-PCM": 40.3}, "energy_without_thermal_terms_by_ωB97M-V_kJ_per_mol": -31.8, "centre": "Si3", "centre's_charge": 1.93, "centre's_neighbours": [{"atoms": "Si3–N8", "group": "NH₂(Si), which leaves", "length_ang": 1.796, "bond_order": 0.58, "charge": -0.99, "hydrogen_bonds_accepted": 0}, {"atoms": "Si3–O2", "group": "O(Si)", "length_ang": 1.599, "bond_order": 0.78, "charge": -1.0, "hydrogen_bonds_accepted": 0, "angle_from_the_leaving_atom": 107}, {"atoms": "Si3–O4", "group": "O(Si)", "length_ang": 1.593, "bond_order": 0.79, "charge": -1.0, "hydrogen_bonds_accepted": 0, "angle_from_the_leaving_atom": 107}, {"atoms": "Si3–O6", "group": "O(Si)", "length_ang": 1.604, "bond_order": 0.77, "charge": -1.0, "hydrogen_bonds_accepted": 0, "angle_from_the_leaving_atom": 105}]}, {"point": "saddle 1", "what": "Between the two ends of its descents, Si3–F10 forms, H32 moves from O17 to O15 and H39 moves from F10 to O17.", "unstable_mode_per_cm": "200i", "that_mode_mostly_changes": ["F10–H39", "Si3–F10", "O17–H39"], "free_energy_at_25_C_kJ_per_mol": {"ωB97M-V": 55.8, "PBE0-D3(BJ)": 59.0, "r²SCAN-D4": 50.8, "LC-ωPBE-D3(BJ)": 53.0, "ωB97M-V in C-PCM": 71.1}, "energy_without_thermal_terms_by_ωB97M-V_kJ_per_mol": -21.6, "centre": "Si3", "centre's_charge": 1.89, "centre's_neighbours": [{"atoms": "Si3–N8", "group": "NH₂(Si), which leaves", "length_ang": 1.845, "bond_order": 0.53, "charge": -0.96, "hydrogen_bonds_accepted": 0}, {"atoms": "Si3–O2", "group": "O(Si)", "length_ang": 1.606, "bond_order": 0.77, "charge": -0.99, "hydrogen_bonds_accepted": 0, "angle_from_the_leaving_atom": 99}, {"atoms": "Si3–O4", "group": "O(Si)", "length_ang": 1.608, "bond_order": 0.76, "charge": -1.0, "hydrogen_bonds_accepted": 0, "angle_from_the_leaving_atom": 99}, {"atoms": "Si3–O6", "group": "O(Si)", "length_ang": 1.613, "bond_order": 0.75, "charge": -1.0, "hydrogen_bonds_accepted": 0, "angle_from_the_leaving_atom": 99}, {"atoms": "Si3–F10", "group": "F", "length_ang": 2.379, "bond_order": 0.14, "charge": -0.59, "hydrogen_bonds_accepted": 1, "angle_from_the_leaving_atom": 179}], "other_changing_bonds": [{"atoms": "F10–H39", "length_ang": 1.182, "bond_order": 0.37}, {"atoms": "O15–H32", "length_ang": 1.489, "bond_order": 0.2}, {"atoms": "O17–H32", "length_ang": 1.037, "bond_order": 0.63}, {"atoms": "O17–H39", "length_ang": 1.168, "bond_order": 0.46}]}, {"point": "intermediate 1", "what": "an adduct", "molecules": "Si₅H₁₄NO₃F + H₃PO₄ + 3 H₂O", "free_energy_at_25_C_kJ_per_mol": {"ωB97M-V": 3.1, "PBE0-D3(BJ)": 10.2, "r²SCAN-D4": 3.9, "LC-ωPBE-D3(BJ)": 3.6, "ωB97M-V in C-PCM": 10.6}, "energy_without_thermal_terms_by_ωB97M-V_kJ_per_mol": -80.7, "centre": "Si3", "centre's_charge": 1.88, "centre's_neighbours": [{"atoms": "Si3–N8", "group": "NH₂(Si), which leaves", "length_ang": 1.962, "bond_order": 0.44, "charge": -0.93, "hydrogen_bonds_accepted": 0}, {"atoms": "Si3–O2", "group": "O(Si)", "length_ang": 1.677, "bond_order": 0.65, "charge": -0.99, "hydrogen_bonds_accepted": 1, "angle_from_the_leaving_atom": 88}, {"atoms": "Si3–O4", "group": "O(Si)", "length_ang": 1.636, "bond_order": 0.72, "charge": -1.0, "hydrogen_bonds_accepted": 0, "angle_from_the_leaving_atom": 87}, {"atoms": "Si3–O6", "group": "O(Si)", "length_ang": 1.645, "bond_order": 0.7, "charge": -1.01, "hydrogen_bonds_accepted": 0, "angle_from_the_leaving_atom": 89}, {"atoms": "Si3–F10", "group": "F", "length_ang": 1.738, "bond_order": 0.47, "charge": -0.59, "hydrogen_bonds_accepted": 1, "angle_from_the_leaving_atom": 178}]}, {"point": "saddle 2", "what": "Between the two ends of its descents, Si3–N8 breaks.", "unstable_mode_per_cm": "173i", "that_mode_mostly_changes": ["Si3–N8"], "free_energy_at_25_C_kJ_per_mol": {"ωB97M-V": 14.3, "PBE0-D3(BJ)": 23.8, "r²SCAN-D4": 17.8, "LC-ωPBE-D3(BJ)": 19.4, "ωB97M-V in C-PCM": 25.8}, "energy_without_thermal_terms_by_ωB97M-V_kJ_per_mol": -59.7, "centre": "Si3", "centre's_charge": 1.95, "centre's_neighbours": [{"atoms": "Si3–N8", "group": "NH₂(Si), which leaves", "length_ang": 2.493, "bond_order": 0.18, "charge": -0.98, "hydrogen_bonds_accepted": 0}, {"atoms": "Si3–O2", "group": "O(Si)", "length_ang": 1.609, "bond_order": 0.75, "charge": -1.0, "hydrogen_bonds_accepted": 0, "angle_from_the_leaving_atom": 83}, {"atoms": "Si3–O4", "group": "O(Si)", "length_ang": 1.616, "bond_order": 0.73, "charge": -1.0, "hydrogen_bonds_accepted": 0, "angle_from_the_leaving_atom": 80}, {"atoms": "Si3–O6", "group": "O(Si)", "length_ang": 1.616, "bond_order": 0.73, "charge": -1.01, "hydrogen_bonds_accepted": 0, "angle_from_the_leaving_atom": 82}, {"atoms": "Si3–F10", "group": "F", "length_ang": 1.668, "bond_order": 0.54, "charge": -0.58, "hydrogen_bonds_accepted": 1, "angle_from_the_leaving_atom": 178}]}, {"point": "the products' complex", "molecules": "Si₄H₉O₃F + H₂PO₄⁻ + SiH₆N⁺ + 3 H₂O", "free_energy_at_25_C_kJ_per_mol": {"ωB97M-V": -26.1, "PBE0-D3(BJ)": -26.1, "r²SCAN-D4": -28.9, "LC-ωPBE-D3(BJ)": -28.1, "ωB97M-V in C-PCM": -11.8}, "energy_without_thermal_terms_by_ωB97M-V_kJ_per_mol": -98.4, "centre": "Si3", "centre's_charge": 2.0, "centre's_neighbours": [{"atoms": "Si3–N8", "group": "NH₃(Si), which leaves", "length_ang": 4.397, "bond_order": 0, "charge": -0.8, "hydrogen_bonds_accepted": 0}, {"atoms": "Si3–O2", "group": "O(Si)", "length_ang": 1.609, "bond_order": 0.74, "charge": -1.01, "hydrogen_bonds_accepted": 0}, {"atoms": "Si3–O4", "group": "O(Si)", "length_ang": 1.603, "bond_order": 0.76, "charge": -1.01, "hydrogen_bonds_accepted": 0}, {"atoms": "Si3–O6", "group": "O(Si)", "length_ang": 1.6, "bond_order": 0.75, "charge": -1.01, "hydrogen_bonds_accepted": 0}, {"atoms": "Si3–F10", "group": "F", "length_ang": 1.613, "bond_order": 0.62, "charge": -0.58, "hydrogen_bonds_accepted": 0}], "imaginary_modes_counted_as_real_per_cm": ["16i"]}], "barrier": {"at_25_C_kJ_per_mol": {"ωB97M-V": 55.8, "PBE0-D3(BJ)": 59.0, "r²SCAN-D4": 50.8, "LC-ωPBE-D3(BJ)": 53.0, "ωB97M-V in C-PCM": 71.1}, "range_over_the_methods_kJ_per_mol": 20.3, "that_range_as_percent_of_ωB97M-V's_barrier": 36, "by_ωB97M-V_it_runs": "from the separate reactants to saddle 1", "its_parts_by_ωB97M-V_kJ_per_mol": {"energy_in_a_vacuum": -20.7, "the_continuum": -0.9, "zero_point_energy": 11.9, "thermal_enthalpy": -4.0, "minus_T_times_entropy": 69.5}, "the_same_rise_by_the_structures'_B3LYP-D4_kJ_per_mol": 50.2}, "rates": [{"celsius": 25, "barrier_by_ωB97M-V_kJ_per_mol": 55.8, "log10_of_the_rate_per_second_with_1_mol_per_L_of_etchant_with_its_parts_together": {"ωB97M-V": 3.0, "PBE0-D3(BJ)": 2.5, "r²SCAN-D4": 3.9, "LC-ωPBE-D3(BJ)": 3.5, "ωB97M-V in C-PCM": 0.3}}, {"celsius": 80, "barrier_by_ωB97M-V_kJ_per_mol": 68.4, "log10_of_the_rate_per_second_with_1_mol_per_L_of_etchant_with_its_parts_together": {"ωB97M-V": 2.8, "PBE0-D3(BJ)": 2.3, "r²SCAN-D4": 3.5, "LC-ωPBE-D3(BJ)": 3.2, "ωB97M-V in C-PCM": 0.5}}, {"celsius": 160, "barrier_by_ωB97M-V_kJ_per_mol": 86.4, "log10_of_the_rate_per_second_with_1_mol_per_L_of_etchant_with_its_parts_together": {"ωB97M-V": 2.5, "PBE0-D3(BJ)": 2.2, "r²SCAN-D4": 3.1, "LC-ωPBE-D3(BJ)": 2.9, "ωB97M-V in C-PCM": 0.7}}], "net_reaction": {"about": "That bond's reaction with the neutral reagent, between separate molecules in the continuum with no explicit water, each at 1 mol/L but for water, which is pure. Against eight measured equilibria, ωB97M-V's net reactions are 28 kJ/mol (109%) too favourable for the four in which HF replaces a borate's OH, and 6 (47%) off on average for the rest. Against the NBS tables (Wagman et al., J. Phys. Chem. Ref. Data 11, Suppl. 2, 1982), ωB97M-V in SMD hydrates a lone HF 14 kJ/mol (43%) too weakly, and a water 4 kJ/mol (16%) too strongly, which by itself makes the side with HF too high.", "smiles": "F + [SiH3]N[Si](O[SiH3])(O[SiH3])O[SiH3] >> F[Si](O[SiH3])(O[SiH3])O[SiH3] + N[SiH3]", "free_energy_at_25_C_kJ_per_mol": {"ωB97M-V": -66.6, "PBE0-D3(BJ)": -61.6, "r²SCAN-D4": -71.6, "LC-ωPBE-D3(BJ)": -59.2, "CCSD(T)": -68.1, "ωB97M-V in C-PCM": -69.0}, "energy_without_thermal_terms_by_ωB97M-V_kJ_per_mol": -57.2}, "other_saddles_or_held_points": {"about": "These are the structures' own B3LYP-D4 energies, with no thermal terms, above the reactants' complex. None is on the paths above.", "list": [{"between": ["intermediate 1", "an adduct"], "is_a_saddle": true, "energy_kJ_per_mol": 6.9, "changing_bonds_ang": ["Si–O 2.66"]}, {"between": ["intermediate 1", "an adduct"], "is_a_saddle": true, "energy_kJ_per_mol": 24.1, "changing_bonds_ang": ["N–H 1.40", "O–H 1.14"]}, {"between": ["an adduct", "an adduct"], "is_a_saddle": true, "energy_kJ_per_mol": 30.8, "changing_bonds_ang": ["Si–F 2.69", "F–H 1.01", "O–H 1.42"]}, {"between": ["the reactants' complex", "an adduct"], "is_a_saddle": false, "energy_kJ_per_mol": 36.2, "changing_bonds_ang": ["Si–O 3.77"]}, {"between": ["the reactants' complex", "an adduct"], "is_a_saddle": true, "energy_kJ_per_mol": 39.5, "changing_bonds_ang": ["Si–F 2.20", "F–H 1.41", "O–H 1.05"]}]}, "starts_in_the_search": 9922, "series": ["Si–NHSiH₃, with NH₂ or OSiH₃ on the centre, in which what changes is the number of OSiH₃ groups on the centre", "Si(OSiH₃)₃–NHSiH₃ with each etchant"], "structures_ang": {"the separate cluster": ["Si -1.515 -2.627 -0.269", "N -1.395 -1.097 0.542", "Si -0.470 0.241 0.056", "O 0.039 -0.096 -1.452", "Si 1.338 -0.160 -2.464", "O 0.831 0.514 1.007", "Si 1.923 -0.288 1.950", "O -1.337 1.615 0.076", "Si -1.200 3.212 0.478", "H -2.203 -3.566 0.648", "H -2.288 -2.540 -1.535", "H -0.168 -3.153 -0.604", "H -1.940 -1.002 1.400", "H 2.587 -0.250 -1.671", "H 1.365 1.059 -3.306", "H 1.194 -1.359 -3.321", "H 3.128 0.563 2.068", "H 1.342 -0.527 3.292", "H 2.277 -1.586 1.326", "H -1.020 3.349 1.943", "H -0.039 3.812 -0.222", "H -2.448 3.885 0.057"], "the reactants' complex": ["Si -3.228 0.691 0.550", "O -1.625 0.447 0.867", "Si -0.123 0.825 1.267", "O 0.735 -0.483 1.571", "Si 1.871 -1.509 2.183", "O -0.044 1.931 2.425", "Si -0.384 2.635 3.882", "N 0.607 1.619 -0.169", "Si 0.185 3.353 -0.538", "F -2.039 -1.063 -2.078", "O 1.215 -2.216 -3.465", "P 1.365 -1.410 -2.107", "O 0.216 -0.384 -2.021", "O 1.186 -2.457 -0.933", "O 2.735 -0.824 -2.053", "O 3.312 1.211 -0.372", "O -1.267 -3.054 -3.831", "O -1.285 -2.829 -0.115", "H -3.369 1.424 -0.726", "H -3.888 -0.629 0.477", "H -3.809 1.490 1.654", "H 1.336 -2.885 2.137", "H 3.113 -1.399 1.390", "H 2.139 -1.120 3.588", "H -1.831 2.493 4.164", "H -0.014 4.064 3.783", "H 0.411 1.966 4.936", "H 0.387 0.990 -0.988", "H -1.264 3.495 -0.297", "H 0.987 4.180 0.381", "H 0.542 3.569 -1.952", "H -1.426 -3.930 -3.446", "H 0.291 -2.586 -3.629", "H -1.402 -2.434 0.763", "H 0.242 -2.609 -0.607", "H 3.178 0.427 -0.967", "H 3.758 0.862 0.415", "H -1.729 -2.426 -3.236", "H -0.994 -0.730 -2.056", "H 1.668 1.532 -0.119", "H -1.757 -2.227 -0.728"], "saddle 1": ["Si 1.774 -1.849 1.686", "O 0.413 -1.062 1.171", "Si -0.335 0.359 1.152", "O -0.344 1.201 -0.217", "Si -0.164 2.699 -0.891", "O -0.396 1.207 2.523", "Si 0.458 2.228 3.507", "N -2.078 -0.248 1.126", "Si -3.384 0.957 1.528", "F 1.912 1.138 1.230", "O 1.309 -1.414 -4.388", "P 0.897 -0.690 -3.001", "O -0.579 -0.456 -3.118", "O 1.249 -1.733 -1.857", "O 1.803 0.496 -2.789", "O -0.610 -3.455 -1.137", "O 3.198 0.886 -0.720", "O -2.357 -1.379 -1.398", "H 1.443 -3.292 1.689", "H 2.914 -1.607 0.780", "H 2.110 -1.412 3.060", "H -0.778 3.700 0.015", "H 1.264 3.025 -1.082", "H -0.871 2.695 -2.189", "H 0.901 3.424 2.758", "H 1.611 1.528 4.113", "H -0.484 2.638 4.574", "H -2.156 -1.053 1.764", "H -3.436 1.059 2.997", "H -3.003 2.227 0.886", "H -4.637 0.415 0.968", "H 2.606 0.705 -1.552", "H 2.266 -1.561 -4.479", "H -3.228 -1.420 -1.821", "H 0.549 -2.423 -1.642", "H -0.779 -4.163 -1.777", "H -1.386 -2.847 -1.206", "H 3.763 0.104 -0.607", "H 2.551 1.006 0.245", "H -2.252 -0.658 0.167", "H -1.732 -0.977 -2.069"], "intermediate 1": ["Si 1.248 -0.886 2.905", "O 0.567 -0.661 1.397", "Si -0.917 -0.019 0.953", "O -1.110 0.956 -0.347", "Si -1.371 2.506 -0.823", "O -2.239 -0.530 1.788", "Si -3.211 0.021 3.003", "N -1.138 -1.538 -0.270", "Si -2.835 -1.892 -0.769", "F -0.654 1.330 2.015", "O 1.607 1.073 -1.671", "P 2.913 0.386 -1.132", "O 3.446 1.375 -0.044", "O 2.465 -0.966 -0.444", "O 3.942 0.075 -2.154", "O 2.535 -1.618 -3.952", "O 1.804 2.624 1.525", "O 0.189 -0.766 -2.847", "H 2.182 -2.026 2.777", "H 0.178 -1.196 3.879", "H 1.988 0.323 3.327", "H -0.314 3.418 -0.327", "H -1.380 2.521 -2.303", "H -2.686 2.968 -0.317", "H -4.324 -0.946 3.134", "H -2.463 0.092 4.280", "H -3.751 1.359 2.668", "H -0.565 -1.357 -1.113", "H -2.771 -2.599 -2.068", "H -3.437 -2.761 0.259", "H -3.560 -0.617 -0.916", "H 2.781 -2.539 -3.777", "H 0.977 0.435 -2.147", "H 2.758 1.819 0.567", "H -0.729 -2.374 0.165", "H 1.715 -0.884 0.205", "H 3.137 -1.083 -3.387", "H 0.948 2.198 1.735", "H 1.564 3.453 1.082", "H -0.439 -0.487 -3.532", "H 0.951 -1.186 -3.325"], "saddle 2": ["Si 1.209 -2.273 1.461", "O 0.394 -0.885 1.140", "Si -0.904 0.060 1.042", "O -1.317 0.679 -0.392", "Si -1.243 1.900 -1.492", "O -2.082 -0.215 2.114", "Si -3.448 0.301 2.871", "N -1.910 -1.946 -0.045", "Si -3.406 -1.536 -0.854", "F -0.245 1.433 1.723", "O 1.615 0.211 -1.758", "P 3.166 0.064 -1.521", "O 3.743 1.464 -1.930", "O 3.392 -0.125 0.030", "O 3.805 -1.044 -2.264", "O 2.456 1.798 1.582", "O 2.829 3.461 -0.570", "O 0.275 -2.012 -2.143", "H 1.742 -2.843 0.204", "H 0.285 -3.249 2.089", "H 2.317 -1.974 2.394", "H -0.157 2.849 -1.157", "H -1.022 1.321 -2.834", "H -2.542 2.616 -1.474", "H -4.040 1.440 2.130", "H -4.410 -0.823 2.923", "H -3.106 0.725 4.249", "H -1.177 -2.224 -0.707", "H -3.074 -0.942 -2.168", "H -4.273 -2.724 -1.070", "H -4.173 -0.565 -0.039", "H 1.503 1.677 1.769", "H 1.105 -0.650 -1.874", "H 3.373 2.275 -1.430", "H -1.993 -2.667 0.675", "H 3.021 0.586 0.636", "H 2.890 1.920 2.441", "H 2.654 2.994 0.282", "H 1.953 3.727 -0.895", "H -0.080 -2.031 -3.047", "H 0.876 -2.772 -2.093"], "the products' complex": ["Si 0.073 2.321 2.837", "O -0.597 1.002 2.101", "Si -1.335 -0.424 2.201", "O -2.482 -0.592 1.094", "Si -3.374 0.001 -0.163", "O -0.286 -1.633 2.208", "Si 0.366 -3.138 2.286", "N -0.131 2.227 -1.093", "Si 1.523 2.974 -1.187", "F -2.080 -0.462 3.631", "O 1.382 -1.878 -2.426", "P -0.044 -1.354 -1.952", "O 0.108 -0.447 -0.754", "O -0.762 -0.825 -3.154", "O -0.854 -2.677 -1.503", "O 2.364 -0.245 0.701", "O 3.043 -2.567 -0.496", "O -1.313 1.766 -3.570", "H 1.506 2.059 3.099", "H -0.073 3.465 1.909", "H -0.637 2.597 4.108", "H -3.303 -0.947 -1.292", "H -4.777 0.132 0.294", "H -2.859 1.328 -0.566", "H -0.379 -3.954 3.272", "H 1.785 -3.016 2.683", "H 0.273 -3.774 0.950", "H -0.624 2.229 -2.026", "H 1.335 4.359 -1.657", "H 2.265 2.143 -2.152", "H 2.096 2.917 0.169", "H -0.499 -3.104 -0.704", "H 2.015 -2.161 -1.694", "H -0.761 2.680 -0.421", "H 2.145 -0.252 1.644", "H -2.276 1.872 -3.569", "H 1.494 -0.296 0.227", "H 2.939 -1.749 0.057", "H 3.965 -2.566 -0.793", "H -1.156 0.791 -3.447", "H -0.073 1.195 -0.850"]}, "run_times": ["search by a learned potential (OrbMol-v2) plus a model of solvation (41 atoms): 1,389 s on 32 vCPUs (AMD EPYC).", "convergence of saddles, with the descents to their ends, by B3LYP-D4 in C-PCM water, in PySCF, 7 runs (41 atoms): 1,682 to 3,664 s each on 16 vCPUs (AMD EPYC, Intel Xeon).", "relaxation of the lowest candidates by B3LYP-D4 in C-PCM water, in PySCF, 3 runs (41 atoms): 1,343 to 2,067 s each on 16 vCPUs (AMD EPYC, Intel Xeon).", "vibrations by B3LYP-D4 in C-PCM water, in PySCF, 10 runs (41 atoms): 1,954 to 3,057 s each on 32 vCPUs (AMD EPYC, Intel Xeon).", "def2-TZVPD single points in PySCF, in four functionals in SMD water, and in ωB97M-V also in C-PCM and a vacuum, 10 runs (41 atoms): 1,079 to 2,113 s each on 16 vCPUs (AMD EPYC, Intel Xeon).", "search by a learned potential (OrbMol-v2) plus a model of solvation, 3 runs (17 to 22 atoms): 192 to 689 s each on 16 vCPUs (AMD EPYC, Intel Xeon).", "relaxation of the lowest candidates by B3LYP-D4 in C-PCM water, in PySCF, 3 runs (17 to 22 atoms): 213 to 320 s each on 8 vCPUs (AMD EPYC).", "vibrations by B3LYP-D4 in C-PCM water, in PySCF, 3 runs (17 to 22 atoms): 227 to 541 s each on 16 vCPUs (AMD EPYC).", "search by a learned potential (OrbMol-v2) plus a model of solvation, 2 runs (2 to 7 atoms): 11 to 22 s each on 4 vCPUs (AMD EPYC).", "relaxation of the lowest candidates by B3LYP-D4 in C-PCM water, in PySCF, 2 runs (2 to 7 atoms): 12 to 19 s each on 4 vCPUs (AMD EPYC).", "vibrations by B3LYP-D4 in C-PCM water, in PySCF, 2 runs (2 to 7 atoms): 7 to 32 s each on 4 vCPUs (AMD EPYC).", "def2-TZVPD single points in PySCF, in four functionals in SMD water, and in ωB97M-V also in C-PCM and a vacuum, 5 runs (2 to 22 atoms): 11 to 565 s each on 4 vCPUs (AMD EPYC, Intel Xeon)."]}